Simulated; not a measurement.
{"formula": "Ca2Zn2Ga", "space_group": "Immm", "property": "orbital make-up of the electronic states", "method": {"name": "r²SCAN, with Löwdin's projections of the states", "program": "our DFT code", "known_error": "In our tests on 61 crystals, our DFT code and VASP agreed within 0.05 eV on a centre and 1 point on a share nine times in ten, but another choice of orbitals often changes a share by 10 to 60% of itself, and typically moves a centre by 0.1 eV, or by 0.3 for an early metal's d and 0.7 for a metal's p."}, "notes": ["Our DFT code projects the states on free atoms' orbitals, made orthogonal by Löwdin's method, and our own script averages over energy, so counts and shares are approximate.", "A shell's centre is the mean energy of the middle 80% of its filled states, over all its element's atoms, and its marks are the means around their 10% and 90% points. Its count includes its share of the bonds, so a formally empty shell has one too.", "In our tests against measurement (in arXiv:1505.05245 and arXiv:2007.11150), r²SCAN put the d states of Zn and Cd 1.6 to 3.2 eV too high.", "Energies are from the Fermi level, and states are counted down to −17 eV. A shell may have gaps between its marks, so its centre is a mean and needn't be a level. Weight in a distant band can pull a mark far out, and the centre too.", "Densities of states are of both spins, and are converged to about 5%, except beside narrow peaks and in dips. Those at the Fermi level are averaged over about 0.1 eV, so beside a steep edge they take in its tail.", "The rest of the states lies in shells that aren't named, such as most elements' outer s, or in no orbital, as between the atoms. Most metals' empty p shells aren't projected on, so their neighbours' counts and shares take in part of that weight.", "The empty d shell of Ca is projected on for the shares, and not for the counts.", "The d shell of Ca is wide enough to take in part of the neighbours' states, so its weight at the Fermi level can be too high."], "values": {"filled_shells": {"Zn 3d": {"electrons_per_atom": 10.0, "centre_eV": -7.52, "lower_mark_eV": -7.9, "upper_mark_eV": -7.2}, "Ga 4s": {"electrons_per_atom": 1.6, "centre_eV": -6.4, "lower_mark_eV": -8.5, "upper_mark_eV": -2.8}, "Ga 4p": {"electrons_per_atom": 3.7, "centre_eV": -2.14, "lower_mark_eV": -5.6, "upper_mark_eV": -0.6}}, "states_at_the_fermi_level_per_eV_per_atom": 0.38, "mean_states_per_eV_per_atom_in_ranges_from_the_fermi_level": {"−1.5 to 0 eV": 0.46, "−0.3 to 0 eV": 0.47, "0 to 0.3 eV": 0.36, "0 to 1.5 eV": 0.55}, "shares_at_the_fermi_level_percent": {"Ca 3d": 45, "Ga 4p": 19, "Ga 4s": 1, "Zn 3d": 1, "the rest": 34}, "states_at_the_fermi_level_per_eV_per_atom_of_its_element": {"Ca 3d": 0.43, "Zn 3d": 0.008, "Ga 4s": 0.023, "Ga 4p": 0.36}}, "structure": {"cell": {"a": 4.393, "b": 5.365, "c": 9.448}, "sites": [["Ca", "4i", 0, 0, 0.3043], ["Zn", "4g", 0, 0.2608, 0], ["Ga", "2b", 0, 0.5, 0.5]], "relaxed_in": "r²SCAN", "starting_structure": "a calculated one from the Alexandria database"}, "ground_state": {"method": "r²SCAN", "program": "our DFT code", "energy_above_hull_meV_per_atom": 24, "magnetic_order": "none"}, "notes_on_the_results": {"notes": ["Within 1.5 eV of the Fermi level the density of states, per eV and atom and averaged over about 0.1 eV, is highest (0.84) at +1.40 eV. Within 1.5 eV of the Fermi level it is lowest (0.35) at +0.15 eV."]}, "run_times": {"this_property": ["Our DFT code, r²SCAN single point with density of states, 2 runs (5 atoms, 9×9×9 k-mesh, 17×17×17 k-mesh for the density of states): 18 to 32 s each on 16 vCPUs (Intel Xeon).", "Of these, the runs added for the analysis of the shells (methods run: r²SCAN) used 8.5 vCPU-minutes.", "Of these, the runs added for the analysis of the Fermi level (methods run: r²SCAN) used 4.8 vCPU-minutes.", "A calculation may also rest on runs that weren't added for it."]}}